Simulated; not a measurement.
{"formula": "MnTiSnO6", "space_group": "P4_2nm", "property": "electronic permittivity and Born charges", "method": {"name": "HSE06 perturbation theory, with the ions held, on the structure from r²SCAN+U (U = 1.7 eV on Mn and 1.4 eV on Ti), in its magnetic order", "program": "dft", "known_error": "In our tests of HSE06 on 15 magnetic insulators, beside four in which it gave no value or didn't finish, the electronic permittivity was typically 6% from the measured one, and no crystal's mean error was much over 10%, except in two compounds of Eu, whose values were 20 and 51% too high."}, "notes": ["The indices and the reflectance, at normal incidence, hold well below the gap and above the vibrations, and the polarisability is by Clausius and Mossotti's relation. A single permittivity is a mean over directions, and the single index and the reflectance follow from the mean electronic permittivity. The principal indices are listed lowest first, and the birefringence is their spread.", "Tensors have x along a and y in the plane of a and b, and a Born tensor is that of the atom at its site's listed position, with a row for each direction of the field. An element's sites are numbered in the structure's order.", "The structure's stability wasn't tested in HSE06.", "The values leave out spin–orbit coupling.", "The remaining notes are on the crystal's structure and ground state.", "In our tests on oxides, the gap in r²SCAN with a U missed measured ones by 0.5 eV on average, and was about as often too wide as too narrow.", "r²SCAN+U can choose the wrong magnetic order, or give one to a crystal that really has none."], "caution": "Some of these results are doubtful; see the notes after them.", "values": {"electronic_permittivity": 5.87, "refractive_index": 2.42, "principal_refractive_indices": [2.368, 2.368, 2.528], "birefringence": 0.16, "reflectance_below_the_gap": 0.173, "electronic_polarisability_Å3_per_formula_unit": 14.1, "electronic_permittivity_tensor": [[5.61, 0, 0], [0, 5.61, 0], [0, 0, 6.39]], "born_charges_e": [{"site": "Mn", "mean": 4.91, "tensor": [[4.67, -1.01, 0], [-1.01, 4.67, 0], [0, 0, 5.39]]}, {"site": "Ti", "mean": 6.27, "tensor": [[5.96, -0.82, 0], [-0.82, 5.96, 0], [0, 0, 6.9]]}, {"site": "Sn", "mean": 4.79, "tensor": [[4.66, -0.65, 0], [-0.65, 4.66, 0], [0, 0, 5.03]]}, {"site": "O1", "mean": -2.62, "tensor": [[-2.15, -0.95, -0.05], [-0.95, -2.15, -0.05], [-0.05, -0.05, -3.55]]}, {"site": "O2", "mean": -2.62, "tensor": [[-2.64, -1.44, 0.44], [-1.44, -2.64, 0.44], [0.55, 0.55, -2.59]]}, {"site": "O3", "mean": -2.75, "tensor": [[-2.86, -1.66, -0.55], [-1.66, -2.86, -0.55], [-0.41, -0.41, -2.53]]}]}, "structure": {"cell": {"a": 4.589, "c": 9.057}, "sites": [["Mn", "2a", 0, 0, 0], ["Ti", "2a", 0, 0, 0.333], ["Sn", "2a", 0, 0, 0.6662], ["O", "4c", 0.1846, 0.1846, 0.1633], ["O", "4c", 0.1959, 0.1959, 0.8431], ["O", "4c", 0.2052, 0.2052, 0.4931]], "relaxed_in": "r²SCAN+U (U = 1.7 eV on Mn and 1.4 eV on Ti)", "starting_structure": "a calculated one from the Alexandria database"}, "ground_state": {"method": "r²SCAN+U", "program": "dft", "energy_above_hull_meV_per_atom": 44, "magnetic_order": "antiferromagnetic"}, "notes_on_the_results": {"notes": ["Where the gap without exact exchange is narrow or closed, as it is here, HSE06's electronic permittivity can be far off."]}, "run_times": {"this_property": ["HSE06 single point (36 atoms, 32 k-points, spin-polarised): 84 s on 16 vCPUs (AMD EPYC).", "HSE06 DFPT permittivity and Born charges with their ground state (36 atoms, 32 k-points, further k-points of its own for the field's response, spin-polarised): 10 min on 32 vCPUs (AMD EPYC).", "Together these used 5.7 vCPU-hours."]}}